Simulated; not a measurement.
{"series": "AlN with n Lu on cation sites, in a cell of 48 formula units, as a film at +3% strain", "what_changes": "the number n", "about": "These values are gathered from the members' own records, and the series may have further members that aren't given here. A pair of members is compared in the methods that have both. The methods disagree on it if two put it in opposite orders, each by more than any stated margin, and it's otherwise too close to tell if one is within that margin. Signs are counted likewise. A percentage is null where the mean size is within the margin. Agreement between methods doesn't show that they're right.", "quantities": [{"quantity": "the wurtzite phase's gap, in eV", "methods_and_checks": ["DFT, from structures that the learned potential PET-MAD proposed. Each semilocal functional has its own relaxations, and any other method is a single point on those of r²SCAN+rVV10. A film is a bulk cell, strained from its own composition's stress-free wurtzite phase. The gap counts a defect's level. The nearest checks against measurements follow. The HSE06 gap, against AlScN, AlBN, AlYN and ZnMgO films: 12% off on 13 values (mark 10%); the changes are 39% off; 7 of 8 go the right way. This missed our marks."], "members": [{"member": "n = 0 (Al48N48)", "r²SCAN+rVV10": 4.26, "r²SCAN": 4.27, "PBEsol": 3.51, "LDA": 3.8, "HSE06": 4.99, "G₀W₀@r²SCAN": 5.73}, {"member": "n = 4 (Al44Lu4N48)", "r²SCAN+rVV10": 3.92, "r²SCAN": 3.94, "PBEsol": 3.22, "LDA": 3.49, "HSE06": 4.65}, {"member": "n = 8 (Al40Lu8N48)", "r²SCAN+rVV10": 3.63, "r²SCAN": 3.66, "PBEsol": 2.98, "LDA": 3.21, "HSE06": 4.37}, {"member": "n = 16 (Al32Lu16N48)", "r²SCAN+rVV10": 3.12, "r²SCAN": 3.16, "PBEsol": 2.56, "LDA": 2.55, "HSE06": 3.87}], "agreement": {"margin": 0.03, "all methods": {"on_each_member's_sign": {"agree": 4, "disagree": 0}, "on_each_pair's_order": {"agree": 6, "disagree": 0}}, "r²SCAN against r²SCAN+rVV10": {"on_each_member's_sign": {"agree": 4, "disagree": 0}, "on_each_pair's_order": {"agree": 6, "disagree": 0}, "mean_difference": 0.025, "mean_absolute_difference_as_percent_of_the_mean_size": 0.7, "mean_absolute_difference_in_changes_between_members_as_percent_of_their_mean_size": 2.7}, "PBEsol against r²SCAN+rVV10": {"on_each_member's_sign": {"agree": 4, "disagree": 0}, "on_each_pair's_order": {"agree": 6, "disagree": 0}, "mean_difference": -0.665, "mean_absolute_difference_as_percent_of_the_mean_size": 17.8, "mean_absolute_difference_in_changes_between_members_as_percent_of_their_mean_size": 16.7}, "LDA against r²SCAN+rVV10": {"on_each_member's_sign": {"agree": 4, "disagree": 0}, "on_each_pair's_order": {"agree": 6, "disagree": 0}, "mean_difference": -0.47, "mean_absolute_difference_as_percent_of_the_mean_size": 12.6, "mean_absolute_difference_in_changes_between_members_as_percent_of_their_mean_size": 12.9}, "HSE06 against r²SCAN+rVV10": {"on_each_member's_sign": {"agree": 4, "disagree": 0}, "on_each_pair's_order": {"agree": 6, "disagree": 0}, "mean_difference": 0.738, "mean_absolute_difference_as_percent_of_the_mean_size": 19.8, "mean_absolute_difference_in_changes_between_members_as_percent_of_their_mean_size": 1.9}}}, {"quantity": "the barrier to uniform reversal by the layered hexagonal structure, in meV per formula unit", "methods_and_checks": ["DFT, from structures that the learned potential PET-MAD proposed. Each semilocal functional has its own relaxations, and any other method is a single point on those of r²SCAN+rVV10. A film is a bulk cell, strained from its own composition's stress-free wurtzite phase. A barrier is its top over the starting state, so it leaves out the larger climb from any lower structure on the way. Barriers have no measured values. The nearest checks against measurements follow, for r²SCAN+rVV10. The steepest slope of a uniform reversal's energy against its polarisation, in stress-free cells, against alloy films' coercive fields: 4.0 times as large on 9 values (mark 50%). This missed our marks. In clamped AlScN it's 6 times. Films switch by nuclei and moving walls. That slope's relative changes, against those of coercive fields: the changes are 39% off; 12 of 14 go the right way. This met our marks."], "members": [{"member": "n = 0 (Al48N48)", "r²SCAN+rVV10": 212.6, "r²SCAN": 221.2, "PBEsol": 183.5, "LDA": 182.8, "HSE06": 211.9, "RPA@r²SCAN": 219.0}, {"member": "n = 4 (Al44Lu4N48)", "r²SCAN+rVV10": 195.5, "r²SCAN": 204.1, "PBEsol": 162.6, "LDA": 160.9, "HSE06": 200.2}, {"member": "n = 8 (Al40Lu8N48)", "r²SCAN+rVV10": 192.1, "r²SCAN": 200.6, "PBEsol": 156.6, "LDA": 154.5, "HSE06": 201.7}, {"member": "n = 16 (Al32Lu16N48)", "r²SCAN+rVV10": 154.6, "r²SCAN": 163.9, "PBEsol": 121.9, "LDA": 119.1, "HSE06": 171.3}], "agreement": {"margin": 2.0, "all methods": {"on_each_member's_sign": {"agree": 4, "disagree": 0}, "on_each_pair's_order": {"agree": 5, "disagree": 0, "too_close_to_tell": 1}}, "r²SCAN against r²SCAN+rVV10": {"on_each_member's_sign": {"agree": 4, "disagree": 0}, "on_each_pair's_order": {"agree": 6, "disagree": 0}, "mean_difference": 8.75, "mean_absolute_difference_as_percent_of_the_mean_size": 4.6, "mean_absolute_difference_in_changes_between_members_as_percent_of_their_mean_size": 1.4}, "PBEsol against r²SCAN+rVV10": {"on_each_member's_sign": {"agree": 4, "disagree": 0}, "on_each_pair's_order": {"agree": 6, "disagree": 0}, "mean_difference": -32.5, "mean_absolute_difference_as_percent_of_the_mean_size": 17.2, "mean_absolute_difference_in_changes_between_members_as_percent_of_their_mean_size": 10.9}, "LDA against r²SCAN+rVV10": {"on_each_member's_sign": {"agree": 4, "disagree": 0}, "on_each_pair's_order": {"agree": 6, "disagree": 0}, "mean_difference": -34.4, "mean_absolute_difference_as_percent_of_the_mean_size": 18.2, "mean_absolute_difference_in_changes_between_members_as_percent_of_their_mean_size": 13.7}, "HSE06 against r²SCAN+rVV10": {"on_each_member's_sign": {"agree": 4, "disagree": 0}, "on_each_pair's_order": {"agree": 5, "disagree": 0, "too_close_to_tell": 1}, "mean_difference": 7.58, "mean_absolute_difference_as_percent_of_the_mean_size": 4.2, "mean_absolute_difference_in_changes_between_members_as_percent_of_their_mean_size": 32.2}}}, {"quantity": "the barrier on the lowest free path found, in meV per formula unit", "methods_and_checks": ["DFT, from structures that the learned potential PET-MAD proposed. Each semilocal functional has its own relaxations, and any other method is a single point on those of r²SCAN+rVV10. A film is a bulk cell, strained from its own composition's stress-free wurtzite phase. A barrier is its top over the starting state, so it leaves out the larger climb from any lower structure on the way. On a free path the rows of atoms needn't reverse in step, so its barrier depends on the cell's size. The main method is r²SCAN+rVV10. The other methods have only the saddle that is highest in the main one. Barriers have no measured values. The nearest checks against measurements follow, for r²SCAN+rVV10. The steepest slope of a uniform reversal's energy against its polarisation, in stress-free cells, against alloy films' coercive fields: 4.0 times as large on 9 values (mark 50%). This missed our marks. In clamped AlScN it's 6 times. Films switch by nuclei and moving walls. That slope's relative changes, against those of coercive fields: the changes are 39% off; 12 of 14 go the right way. This met our marks."], "members": [{"member": "n = 0 (Al48N48)", "r²SCAN+rVV10": 81.3, "r²SCAN": 78.8, "PBEsol": 78.1, "LDA": 80.9, "HSE06": 79.1}, {"member": "n = 4 (Al44Lu4N48)", "r²SCAN+rVV10": 66.2, "r²SCAN": 63.9, "PBEsol": 63.5, "LDA": 65.8, "HSE06": 63.4}, {"member": "n = 8 (Al40Lu8N48)", "r²SCAN+rVV10": 61.9, "r²SCAN": 59.9, "PBEsol": 58.9, "LDA": 60.9, "HSE06": 59.4}, {"member": "n = 16 (Al32Lu16N48)", "r²SCAN+rVV10": 43.1, "r²SCAN": 40.4, "PBEsol": 41.5, "LDA": 43.9, "HSE06": 37.5}], "agreement": {"margin": 2.0, "all methods": {"on_each_member's_sign": {"agree": 4, "disagree": 0}, "on_each_pair's_order": {"agree": 6, "disagree": 0}}, "r²SCAN against r²SCAN+rVV10": {"on_each_member's_sign": {"agree": 4, "disagree": 0}, "on_each_pair's_order": {"agree": 6, "disagree": 0}, "mean_difference": -2.38, "mean_absolute_difference_as_percent_of_the_mean_size": 3.8, "mean_absolute_difference_in_changes_between_members_as_percent_of_their_mean_size": 1.9}, "PBEsol against r²SCAN+rVV10": {"on_each_member's_sign": {"agree": 4, "disagree": 0}, "on_each_pair's_order": {"agree": 6, "disagree": 0}, "mean_difference": -2.63, "mean_absolute_difference_as_percent_of_the_mean_size": 4.2, "mean_absolute_difference_in_changes_between_members_as_percent_of_their_mean_size": 4.3}, "LDA against r²SCAN+rVV10": {"on_each_member's_sign": {"agree": 4, "disagree": 0}, "on_each_pair's_order": {"agree": 6, "disagree": 0}, "mean_difference": -0.25, "mean_absolute_difference_as_percent_of_the_mean_size": 1.0, "mean_absolute_difference_in_changes_between_members_as_percent_of_their_mean_size": 4.5}, "HSE06 against r²SCAN+rVV10": {"on_each_member's_sign": {"agree": 4, "disagree": 0}, "on_each_pair's_order": {"agree": 6, "disagree": 0}, "mean_difference": -3.28, "mean_absolute_difference_as_percent_of_the_mean_size": 5.2, "mean_absolute_difference_in_changes_between_members_as_percent_of_their_mean_size": 8.8}}}, {"quantity": "the polarisation that reverses by the layered hexagonal structure, in μC/cm²", "methods_and_checks": ["DFT, from structures that the learned potential PET-MAD proposed. Each semilocal functional has its own relaxations, and any other method is a single point on those of r²SCAN+rVV10. A film is a bulk cell, strained from its own composition's stress-free wurtzite phase. The nearest checks against measurements follow, for r²SCAN+rVV10. The polarisation, against the remanent one of AlScN, AlBN, AlYN, AlGdN, GaScN and ZnMgO films: 7% off on 15 values (mark 10%); the changes are 37% off; 6 of 6 go the right way. This met our marks."], "members": [{"member": "n = 0 (Al48N48)", "r²SCAN+rVV10": 121.0, "r²SCAN": 120.8, "PBEsol": 119.1, "LDA": 120.9}, {"member": "n = 4 (Al44Lu4N48)", "r²SCAN+rVV10": 112.9, "r²SCAN": 113.1, "PBEsol": 110.9, "LDA": 112.4}, {"member": "n = 8 (Al40Lu8N48)", "r²SCAN+rVV10": 105.5, "r²SCAN": 105.8, "PBEsol": 103.4, "LDA": 104.5}, {"member": "n = 16 (Al32Lu16N48)", "r²SCAN+rVV10": 90.0, "r²SCAN": 90.8, "PBEsol": 87.4, "LDA": 87.8}], "agreement": {"margin": 0.3, "all methods": {"on_each_member's_sign": {"agree": 4, "disagree": 0}, "on_each_pair's_order": {"agree": 6, "disagree": 0}}, "r²SCAN against r²SCAN+rVV10": {"on_each_member's_sign": {"agree": 4, "disagree": 0}, "on_each_pair's_order": {"agree": 6, "disagree": 0}, "mean_difference": 0.275, "mean_absolute_difference_as_percent_of_the_mean_size": 0.3, "mean_absolute_difference_in_changes_between_members_as_percent_of_their_mean_size": 3.1}, "PBEsol against r²SCAN+rVV10": {"on_each_member's_sign": {"agree": 4, "disagree": 0}, "on_each_pair's_order": {"agree": 6, "disagree": 0}, "mean_difference": -2.15, "mean_absolute_difference_as_percent_of_the_mean_size": 2.0, "mean_absolute_difference_in_changes_between_members_as_percent_of_their_mean_size": 2.2}, "LDA against r²SCAN+rVV10": {"on_each_member's_sign": {"agree": 4, "disagree": 0}, "on_each_pair's_order": {"agree": 6, "disagree": 0}, "mean_difference": -0.95, "mean_absolute_difference_as_percent_of_the_mean_size": 0.9, "mean_absolute_difference_in_changes_between_members_as_percent_of_their_mean_size": 6.8}}}]}